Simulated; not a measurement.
{"formula": "KLiCN2", "space_group": "P2/c", "property": "refractive index and optical absorption", "method": {"name": "r²SCAN by independent particles, moved to HSE06's gap, without excitons, local fields, phonons or spin–orbit coupling", "program": "dft", "known_error": "In our tests on 54 crystals with direct gaps over 1.2 eV, it missed the refractive index measured below the gap by 3% on average, while Abbe numbers were about a quarter too high, and absorption near the edge was often only half the measured."}, "notes": ["Local fields, which are strong in a molecule or a molecular ion, would lower the index most along its bonds, and can halve the birefringence.", "Coordinates of k are in the reciprocal axes of the conventional cell.", "The remaining notes are on the crystal's structure and ground state.", "The gap in r²SCAN is typically 20 to 30% too narrow, by our tests."], "values": {"refractive_index_at_long_wavelengths": 1.74, "electronic_permittivity": 3.03, "refractive_index_at_589_nm": 1.77, "refractive_index_at_589_nm_by_polarisation": {"along c": 1.57, "along b": 1.86, "perpendicular to the bc plane": 1.87}, "birefringence_at_long_wavelengths": 0.276, "birefringence_at_589_nm": 0.301, "abbe_number": 34, "onset_of_direct_absorption_at_1_per_μm_eV": 5.73, "onset_above_band_gap_eV": 0.82, "onset_of_direct_absorption_at_10_per_μm_eV": 6.08, "direct_absorption_at_589_nm_per_μm": 0, "efficiency_of_an_ideal_solar_cell_0.5_μm_thick_by_direct_absorption_percent": 0.0}, "structure": {"cell": {"a": 5.657, "b": 4.207, "c": 5.969, "beta": 105}, "sites": [["K", "2e", 0, 0.2394, 0.25], ["Li", "2f", 0.5, 0.9849, 0.25], ["C", "2b", 0.5, 0.5, 0], ["N", "4g", 0.3422, 0.29, 0.9663]], "relaxed_in": "r²SCAN", "starting_structure": "a calculated one from the Alexandria database"}, "ground_state": {"method": "r²SCAN", "program": "dft", "energy_above_hull_meV_per_atom": 49, "magnetic_order": "none"}, "notes_on_the_results": {"notes": ["Every transition is moved up by 0.82 eV, which makes the least direct gap 5.55 eV, as in HSE06. The band gap in HSE06 is 4.91 eV, and without phonons nothing is absorbed between the two.", "The transition across r²SCAN's least direct gap, at the zone-boundary point k = (0.5, 0.5, 0), is weak: its Kane energy 2|p|²/m is 0.12 eV, as a mean over polarisations. The first transition at that point whose mean Kane energy is 1 eV or more lies 0.77 eV higher.", "Some polarisation reaches 1 per μm at 5.61 eV, and at 5.92 eV all of them do, a spread of 0.31 eV. The first polarisation lies along b and the last nearly perpendicular to the ab plane, 90° apart.", "Up to 13 eV, the mean ε₂, smoothed by 0.1 eV, has peaks of 5.3 at 6.6 eV and 2.5 at 11.1 eV.", "The onsets share the error of HSE06's gap. In our tests on crystals other than halides to which it gave 4 to 6 eV, HSE06 missed 14 measured band gaps by 0.4 eV on average, nearly always too narrow, and 28 edges of absorption by as much, either way."]}, "run_times": {"this_property": ["HSE06 single point with band energies (10 atoms, 50 k-points, bands at 7 k-points): 14 s on 16 vCPUs (Intel Xeon).", "r²SCAN single point with independent-particle optics (10 atoms, 120 k-points, 60-point k-mesh for the optics, 57 bands, k·p interpolation between the k-points): 29 s on 4 vCPUs (Intel Xeon).", "r²SCAN single point with independent-particle optics (10 atoms, 120 k-points, 1 k-point for the optics, 20 empty bands): 13 s on 4 vCPUs (Intel Xeon).", "Together these used 6.5 vCPU-minutes."]}}